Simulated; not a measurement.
{"formula": "Ca", "space_group": "Fm-3m", "property": "relaxed structure and ground state", "method": {"name": "OFR2", "program": "VASP 6.6.1", "in_general": "The crystal is relaxed with density functional theory in VASP, a plane-wave PAW code, using OFR2, a meta-GGA functional that takes the density's Laplacian in place of the orbitals' kinetic energy, with spin. DFT starts from a learned potential's guess (PET-MAD or PET-OMat) where that lies near the starting structure, and from the starting structure too where the guess goes far. A few collinear magnetic orders are tried wherever a moment survives, and the relaxation keeps the starting symmetry unless such an order lowers it. All this is at 0 K, for perfectly ordered crystals, without zero-point energy, spin–orbit coupling, a Hubbard U or long-range dispersion forces. VASP gives the energies, forces and stresses, and our own optimiser moves the atoms and the cell, with the stress corrected for the finite cutoff. In our tests 14 of 17 magnets with up to four atoms gave a result, for 4 to 38 core-hours each, and most larger ones hadn't after three hours on 16 CPUs. Its stress missed its energy's slope by enough to move the volumes of elemental H, Mn and Fe by 4 to 5%, and its forces on Zr were noisy by up to 0.08 eV/Å. Two elements that it doesn't take here converged in it to energies that seem too low by over 0.1 eV per atom, and a compound could do the same."}, "structure": {"cell": {"a": 5.501}, "sites": [["Ca", "4a", 0, 0, 0]], "relaxed_in": "OFR2", "starting_structure": "a measured one from the Crystallography Open Database", "before_relaxation": {"space_group": "Fm-3m", "cell": {"a": 5.588}, "sites": [["Ca", "4a", 0, 0, 0]]}}, "values": {"volume_Å3_per_atom": 41.62, "density_g_per_cm3": 1.6, "formation_energy_eV_per_atom": 0.0, "band_gap_eV": 0.0, "magnetic_order": "none"}, "measured": ["Measured at 299 K: a = 5.588 Å (Bernstein and Smith, Acta Crystallographica, 1959; COD 9011033). The relaxed volume is 4.6% smaller."], "notes_on_the_results": {"notes": ["Relaxed Ca: space group Fm-3m, 1 atom in the primitive cell, 41.62 Å³ per atom, 1.60 g/cm³", "Neighbours: Ca has 12 Ca at 3.89 Å [cuboctahedron].", "Formation energy: 0.000 eV per atom, from fcc Ca (space group Fm-3m).", "Magnetism: no moments survive from a start with parallel spins. The first, coarse run had moments, which died in the relaxation.", "Band gap (OFR2): none, so it is a metal. The density of states at the Fermi level, averaged over about 0.1 eV, is 1.32 per eV per atom."]}, "run_times": {"this_calculation": ["VASP, OFR2 single point (1 atom, 5×5×5 k-mesh, spin-polarised, light settings): 1.9 min on 4 vCPUs (AMD EPYC).", "The learned potential PET-OMat, finite-difference Hessian to precondition DFT's relaxation, 3 runs (1 atom): 8 to 11 s each on 4 vCPUs (AMD EPYC), summing to 28 s.", "VASP, OFR2 relaxation, 3 runs (1 atom): from 76 s (14×14×14 k-mesh, 3 steps) to 33 min (10×10×10 k-mesh, spin-polarised, 3 steps) on 4 vCPUs (AMD EPYC), summing to 46 min.", "VASP, OFR2 single point with band energies (1 atom, 1,024 k-points, bands at 108 k-points): 48 s on 4 vCPUs (AMD EPYC).", "Together these used 3.3 vCPU-hours."]}}